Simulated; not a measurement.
{"subject": "A step of wet etching: the Si–O bond of Si(OSiH₃)F₂–OSiH₃, attacked in water by HF with HCl, with 3 further water molecules", "context": "The cluster is a free molecule that stands for one site of SiO₂, with no lattice to hold it. The etchant is met in HF–HCl cleans. Clusters and etchants are crossed systematically, so this needn't be a workable etch, and one step's rate isn't a film's etch rate.", "cluster_smiles": "F[Si:1](F)(O[SiH3])[O:2][SiH3]", "etchant_smiles": "[FH:3].Cl", "numbered_atoms": "1 is the centre, 2 leaves it, and 3 or an atom like it attacks. Protons on N, O, S and halogens are free to move, so the names are of the starting forms.", "total_charge": 0, "method": {"search": "A learned potential (OrbMol-v2), with a correction for the solvent that we fitted to DFT, searched at random for the complexes, intermediates and saddles, with protons passing directly or by way of the other molecules. It kept only paths on which the named etchant breaks the named bond, though a water may bind the centre too, and which leave the cluster's other bonds whole. So an attack by another of the molecules, on another bond or on a capping group may be faster. Most of that search ran on a quicker network that we taught to copy the potential, which then refined the lowest. All structures are closed shells, so no path by way of radicals, or of the solid's own electrons and holes, was searched.", "structures_and_vibrations": "B3LYP-D4 in PySCF, in a C-PCM continuum of water with SMD's radii (but at least 2 Å for metals), then converged the lowest candidates, followed each saddle downhill to both its ends by relaxations in short steps, and gave the vibrations, by differences of its forces. Its basis is def2-SVP on H to F, and def2-TZVP on heavier atoms without the main groups' f functions, with diffuse functions on N, chalcogens and halogens. Every structure, vibration and energy here is from DFT or beyond. ", "energies": "Final energies are single points by PySCF, in the def2-TZVPD basis with density fitting, in SMD's continuum of water at 25 °C, with SMD18's radii for Br and I and at least 2 Å for each metal. Elements past Kr have def2's scalar-relativistic core potentials, and there is no other relativity, no spin–orbit coupling and no counterpoise correction. The second continuum is C-PCM, with 1.2 times the van der Waals radii (1.32 Å for H, and at least 2.4 Å for metals) and no surface tensions. The values in a vacuum are on the same structures. There most ions with two or more negative charges don't bind their last electrons, which only the basis holds in. CCSD(T) is a composite estimate of its basis limit in a vacuum, with ωB97M-V's solvation energy added: Hartree–Fock in quadruple zeta, MP2's correlation extrapolated from triple and quadruple zeta (both by PySCF), and Psi4's DLPNO-CCSD(T) less its local MP2 in triple zeta, with its normal cut-offs, but for a tight one on pairs and looser ones on triples. The bases are jun-cc-pV(n+d)Z for H, B to F and Al to Cl, cc-pwCVnZ for the d block, and aug-cc-pwCVnZ less its highest diffuse shell for the heavier p block, with core potentials from Cu on. The d block's outer cores and the heavier p block's d shells are correlated, and other cores are frozen. On 14 small reactions of ours, the local approximation was 0.014 eV (0.6% of their mean size) from canonical CCSD(T) on average, and at most 0.04 eV (3%), and bound every complex a little too weakly.", "charges_and_bond_orders": "Charges, Wiberg's bond orders (both in intrinsic atomic orbitals) and frontier levels are ωB97M-V's in SMD. Atoms are numbered by their lines in that point's own structure, and angles are in degrees.", "free_energies": "A free energy adds to each method's energy the zero-point and thermal terms of a rigid rotor and harmonic oscillator, with Grimme's free-rotor entropy for soft modes, at 1 mol/L. Each state is the lowest arrangement that was found for it, with no symmetry number or entropy of conformers, so values are for one bond. Changes of conformer and of hydrogen bonds, the moves of protons away from an intermediate's centre or within the reactants' and products' complexes, and a metal's uptake of water are all taken to be fast.", "barriers_and_rates": "The barrier is the largest rise in free energy along the path, from the separate reactants, their complex, or any intermediate that is reached before that rise's top. B3LYP-D4, with estimated thermal terms, judges which minima off the path are so reached. But where such a minimum seemed deep enough to raise the barrier, and its way in lay within about 30 kJ/mol of that top, ωB97M-V at 25 °C settles it for all methods. Every method's barrier is along the path that is lowest by ωB97M-V, which needn't be its own lowest. Rates are Eyring's, with no tunnelling or recrossing. The continuum is that of pure water at 25 °C at every temperature, which is a rough stand-in for a hot or concentrated bath, and its own entropy is counted in the energy. Bringing molecules together costs a gas's entropy here, so a barrier from the separate reactants probably grows too fast with temperature, by roughly 15 kJ/mol in 100 K, and these rates give no reliable activation energy."}, "known_errors": "These calculations missed their check against measurements, in every method. On 31 measured rates of molecules in water, ωB97M-V's barriers are 13 kJ/mol (17%) off on average, which is over a hundredfold in rate. It orders 49 of 53 clearly different pairs of molecules' rates rightly, but its differences are about as far off as the measured ones are large. Against 19 etch rates of Si, Ge and their compounds, each taken as one site's barrier, it's 27 kJ/mol (30%) off, and orders only 16 of 21 clear pairs rightly, so it doesn't predict selectivities. Its 22 activation energies are 30 kJ/mol (51%) too low on average. No molecule tested an oxidation, fluoride's attack on Si, or any bond of Si or Ge but Si–O, and nothing tested HfO₂, ZrO₂, a low-k film or any III–V compound but AlN. For Si–O bonds, ωB97M-V's barriers are 13 kJ/mol (19%) too high on average for four methylsiloxanes with H₃O⁺ and OH⁻, but 30 (30%) too low against six etch rates of silica. In our own tests, three new searches in place of the one, with an earlier and less thorough way of following them up, moved 102 barriers by 4 kJ/mol (6%) on average, 13 of them by over 10, and by at most 26. Converging and vibrating the structures again in a triple-zeta basis on every atom moved 21 smaller cases' barriers by 1.2 kJ/mol (1.4%) on average, and by at most 4. The forces leave out the grid's response. Adding it, on a finer grid, moved 34 structures' free energies by 0.3 kJ/mol on average (0.4% of a typical barrier), and by at most 3.", "separate_reactants": {"about": "The zero of every level is the cluster alone at 1 mol/L, and the etchant together with its waters at 1 mol/L, each in the continuum. That leaves out the coming together of Cl⁻, H₃O⁺ and HF from a dilute bath, whose free energy is +45 kJ/mol by ωB97M-V at 1 mol/L, from three waters round each.", "cluster": {"centre": "Si2", "centre's_charge": 2.09, "centre's_neighbours": [{"atoms": "Si2–O6", "group": "O(Si), which leaves", "length_ang": 1.59, "bond_order": 0.78, "charge": -1.02, "hydrogen_bonds_accepted": 0}, {"atoms": "Si2–F1", "group": "F", "length_ang": 1.597, "bond_order": 0.64, "charge": -0.58, "hydrogen_bonds_accepted": 0, "angle_from_the_leaving_atom": 109}, {"atoms": "Si2–F3", "group": "F", "length_ang": 1.596, "bond_order": 0.64, "charge": -0.58, "hydrogen_bonds_accepted": 0, "angle_from_the_leaving_atom": 109}, {"atoms": "Si2–O4", "group": "O(Si)", "length_ang": 1.589, "bond_order": 0.78, "charge": -1.02, "hydrogen_bonds_accepted": 0, "angle_from_the_leaving_atom": 115}], "highest_filled_eV": -11.351, "lowest_empty_eV": 0.655, "imaginary_modes_counted_as_real_per_cm": ["36i"]}, "etchant_with_its_waters": {"molecules": "Cl⁻ + HF + H₃O⁺ + 2 H₂O", "highest_filled_eV": -9.801, "imaginary_modes_counted_as_real_per_cm": ["38i"]}}, "mechanism": "associative: the centre takes a new group, and the bond breaks afterwards", "lowest_path_found": [{"point": "the reactants' complex", "molecules": "Si₃H₆O₂F₂ + HF + Cl⁻ + H₃O⁺ + 2 H₂O", "free_energy_at_25_C_kJ_per_mol": {"ωB97M-V": 22.5, "PBE0-D3(BJ)": 26.6, "r²SCAN-D4": 23.4, "LC-ωPBE-D3(BJ)": 23.8, "ωB97M-V in C-PCM": 31.2}, "energy_without_thermal_terms_by_ωB97M-V_kJ_per_mol": -38.2, "centre": "Si2", "centre's_charge": 2.06, "centre's_neighbours": [{"atoms": "Si2–O6", "group": "O(Si), which leaves", "length_ang": 1.591, "bond_order": 0.78, "charge": -1.01, "hydrogen_bonds_accepted": 0}, {"atoms": "Si2–F1", "group": "F", "length_ang": 1.595, "bond_order": 0.64, "charge": -0.57, "hydrogen_bonds_accepted": 0, "angle_from_the_leaving_atom": 111}, {"atoms": "Si2–F3", "group": "F", "length_ang": 1.603, "bond_order": 0.63, "charge": -0.58, "hydrogen_bonds_accepted": 0, "angle_from_the_leaving_atom": 107}, {"atoms": "Si2–O4", "group": "O(Si)", "length_ang": 1.592, "bond_order": 0.77, "charge": -1.01, "hydrogen_bonds_accepted": 0, "angle_from_the_leaving_atom": 117}], "imaginary_modes_counted_as_real_per_cm": ["26i"]}, {"point": "saddle 1", "what": "Between the two ends of its descents, Si2–F8 forms and H25 moves from F8 to O12.", "unstable_mode_per_cm": "169i", "that_mode_mostly_changes": ["Si2–F8"], "free_energy_at_25_C_kJ_per_mol": {"ωB97M-V": 47.4, "PBE0-D3(BJ)": 54.7, "r²SCAN-D4": 44.1, "LC-ωPBE-D3(BJ)": 52.2, "ωB97M-V in C-PCM": 61.0}, "energy_without_thermal_terms_by_ωB97M-V_kJ_per_mol": -22.5, "centre": "Si2", "centre's_charge": 2.01, "centre's_neighbours": [{"atoms": "Si2–O6", "group": "O(Si), which leaves", "length_ang": 1.615, "bond_order": 0.75, "charge": -1.01, "hydrogen_bonds_accepted": 0}, {"atoms": "Si2–F1", "group": "F", "length_ang": 1.608, "bond_order": 0.63, "charge": -0.58, "hydrogen_bonds_accepted": 0, "angle_from_the_leaving_atom": 117}, {"atoms": "Si2–F3", "group": "F", "length_ang": 1.64, "bond_order": 0.58, "charge": -0.61, "hydrogen_bonds_accepted": 0, "angle_from_the_leaving_atom": 99}, {"atoms": "Si2–O4", "group": "O(Si)", "length_ang": 1.612, "bond_order": 0.74, "charge": -1.02, "hydrogen_bonds_accepted": 0, "angle_from_the_leaving_atom": 120}, {"atoms": "Si2–F8", "group": "F", "length_ang": 2.184, "bond_order": 0.21, "charge": -0.57, "hydrogen_bonds_accepted": 2, "angle_from_the_leaving_atom": 82}], "other_changing_bonds": [{"atoms": "F8–H25", "length_ang": 1.348, "bond_order": 0.24}, {"atoms": "O12–H25", "length_ang": 1.065, "bond_order": 0.58}]}, {"point": "intermediate 1", "what": "an adduct", "molecules": "Si₃H₆O₂F₃⁻ + Cl⁻ + 2 H₃O⁺ + H₂O", "free_energy_at_25_C_kJ_per_mol": {"ωB97M-V": 35.9, "PBE0-D3(BJ)": 46.1, "r²SCAN-D4": 36.5, "LC-ωPBE-D3(BJ)": 44.5, "ωB97M-V in C-PCM": 51.2}, "energy_without_thermal_terms_by_ωB97M-V_kJ_per_mol": -53.7, "centre": "Si2", "centre's_charge": 2.0, "centre's_neighbours": [{"atoms": "Si2–O6", "group": "O(Si), which leaves", "length_ang": 1.68, "bond_order": 0.64, "charge": -0.99, "hydrogen_bonds_accepted": 1}, {"atoms": "Si2–F1", "group": "F", "length_ang": 1.682, "bond_order": 0.52, "charge": -0.63, "hydrogen_bonds_accepted": 0, "angle_from_the_leaving_atom": 90}, {"atoms": "Si2–F3", "group": "F", "length_ang": 1.634, "bond_order": 0.61, "charge": -0.59, "hydrogen_bonds_accepted": 0, "angle_from_the_leaving_atom": 121}, {"atoms": "Si2–O4", "group": "O(Si)", "length_ang": 1.681, "bond_order": 0.64, "charge": -0.99, "hydrogen_bonds_accepted": 1, "angle_from_the_leaving_atom": 118}, {"atoms": "Si2–F8", "group": "F", "length_ang": 1.709, "bond_order": 0.49, "charge": -0.62, "hydrogen_bonds_accepted": 0, "angle_from_the_leaving_atom": 91}]}, {"point": "saddle 2", "what": "Between the two ends of its descents, H20 moves from O10 to O6.", "unstable_mode_per_cm": "445i", "that_mode_mostly_changes": ["O6–H20", "O10–H20"], "free_energy_at_25_C_kJ_per_mol": {"ωB97M-V": 43.0, "PBE0-D3(BJ)": 46.8, "r²SCAN-D4": 41.8, "LC-ωPBE-D3(BJ)": 45.0, "ωB97M-V in C-PCM": 53.8}, "energy_without_thermal_terms_by_ωB97M-V_kJ_per_mol": -27.7, "centre": "Si2", "centre's_charge": 2.02, "centre's_neighbours": [{"atoms": "Si2–O6", "group": "O(Si), which leaves", "length_ang": 1.804, "bond_order": 0.48, "charge": -0.91, "hydrogen_bonds_accepted": 1}, {"atoms": "Si2–F1", "group": "F", "length_ang": 1.649, "bond_order": 0.56, "charge": -0.56, "hydrogen_bonds_accepted": 1, "angle_from_the_leaving_atom": 88}, {"atoms": "Si2–F3", "group": "F", "length_ang": 1.678, "bond_order": 0.55, "charge": -0.62, "hydrogen_bonds_accepted": 0, "angle_from_the_leaving_atom": 177}, {"atoms": "Si2–O4", "group": "O(Si)", "length_ang": 1.641, "bond_order": 0.69, "charge": -1.01, "hydrogen_bonds_accepted": 0, "angle_from_the_leaving_atom": 88}, {"atoms": "Si2–F8", "group": "F", "length_ang": 1.625, "bond_order": 0.61, "charge": -0.59, "hydrogen_bonds_accepted": 0, "angle_from_the_leaving_atom": 90}], "other_changing_bonds": [{"atoms": "O6–H20", "length_ang": 1.214, "bond_order": 0.4}, {"atoms": "O10–H20", "length_ang": 1.2, "bond_order": 0.42}]}, {"point": "intermediate 2", "what": "an adduct", "molecules": "Si₃H₇O₂F₃ + Cl⁻ + H₃O⁺ + 2 H₂O", "free_energy_at_25_C_kJ_per_mol": {"ωB97M-V": 36.6, "PBE0-D3(BJ)": 45.0, "r²SCAN-D4": 40.7, "LC-ωPBE-D3(BJ)": 43.3, "ωB97M-V in C-PCM": 40.3}, "energy_without_thermal_terms_by_ωB97M-V_kJ_per_mol": -37.3, "centre": "Si2", "centre's_charge": 2.03, "centre's_neighbours": [{"atoms": "Si2–O6", "group": "OH(Si), which leaves", "length_ang": 1.87, "bond_order": 0.41, "charge": -0.83, "hydrogen_bonds_accepted": 0}, {"atoms": "Si2–F1", "group": "F", "length_ang": 1.625, "bond_order": 0.6, "charge": -0.57, "hydrogen_bonds_accepted": 1, "angle_from_the_leaving_atom": 87}, {"atoms": "Si2–F3", "group": "F", "length_ang": 1.662, "bond_order": 0.56, "charge": -0.61, "hydrogen_bonds_accepted": 0, "angle_from_the_leaving_atom": 178}, {"atoms": "Si2–O4", "group": "O(Si)", "length_ang": 1.63, "bond_order": 0.71, "charge": -1.01, "hydrogen_bonds_accepted": 0, "angle_from_the_leaving_atom": 86}, {"atoms": "Si2–F8", "group": "F", "length_ang": 1.626, "bond_order": 0.6, "charge": -0.57, "hydrogen_bonds_accepted": 1, "angle_from_the_leaving_atom": 87}]}, {"point": "saddle 3", "what": "Between the two ends of its descents, Si2–O6 breaks.", "unstable_mode_per_cm": "155i", "that_mode_mostly_changes": ["Si2–O6"], "free_energy_at_25_C_kJ_per_mol": {"ωB97M-V": 44.3, "PBE0-D3(BJ)": 53.4, "r²SCAN-D4": 47.9, "LC-ωPBE-D3(BJ)": 53.0, "ωB97M-V in C-PCM": 53.6}, "energy_without_thermal_terms_by_ωB97M-V_kJ_per_mol": -30.1, "centre": "Si2", "centre's_charge": 2.06, "centre's_neighbours": [{"atoms": "Si2–O6", "group": "OH(Si), which leaves", "length_ang": 2.241, "bond_order": 0.22, "charge": -0.86, "hydrogen_bonds_accepted": 0}, {"atoms": "Si2–F1", "group": "F", "length_ang": 1.6, "bond_order": 0.64, "charge": -0.56, "hydrogen_bonds_accepted": 0, "angle_from_the_leaving_atom": 80}, {"atoms": "Si2–F3", "group": "F", "length_ang": 1.602, "bond_order": 0.63, "charge": -0.56, "hydrogen_bonds_accepted": 0, "angle_from_the_leaving_atom": 79}, {"atoms": "Si2–O4", "group": "O(Si)", "length_ang": 1.601, "bond_order": 0.77, "charge": -1.01, "hydrogen_bonds_accepted": 0, "angle_from_the_leaving_atom": 84}, {"atoms": "Si2–F8", "group": "F", "length_ang": 1.624, "bond_order": 0.6, "charge": -0.6, "hydrogen_bonds_accepted": 0, "angle_from_the_leaving_atom": 175}], "other_imaginary_modes_counted_as_real_per_cm": ["14i"]}, {"point": "the products' complex", "molecules": "Si₂H₃OF₃ + SiH₄O + Cl⁻ + H₃O⁺ + 2 H₂O", "free_energy_at_25_C_kJ_per_mol": {"ωB97M-V": 29.6, "PBE0-D3(BJ)": 38.1, "r²SCAN-D4": 33.5, "LC-ωPBE-D3(BJ)": 37.8, "ωB97M-V in C-PCM": 33.2}, "energy_without_thermal_terms_by_ωB97M-V_kJ_per_mol": -36.7, "centre": "Si2", "centre's_charge": 2.13, "centre's_neighbours": [{"atoms": "Si2–O6", "group": "OH(Si), which leaves", "length_ang": 3.213, "bond_order": 0, "charge": -0.87, "hydrogen_bonds_accepted": 1}, {"atoms": "Si2–F1", "group": "F", "length_ang": 1.582, "bond_order": 0.66, "charge": -0.56, "hydrogen_bonds_accepted": 0}, {"atoms": "Si2–F3", "group": "F", "length_ang": 1.59, "bond_order": 0.66, "charge": -0.57, "hydrogen_bonds_accepted": 0}, {"atoms": "Si2–O4", "group": "O(Si)", "length_ang": 1.569, "bond_order": 0.81, "charge": -1.01, "hydrogen_bonds_accepted": 0}, {"atoms": "Si2–F8", "group": "F", "length_ang": 1.586, "bond_order": 0.65, "charge": -0.56, "hydrogen_bonds_accepted": 0}], "imaginary_modes_counted_as_real_per_cm": ["27i"]}], "barrier": {"at_25_C_kJ_per_mol": {"ωB97M-V": 47.4, "PBE0-D3(BJ)": 54.7, "r²SCAN-D4": 47.9, "LC-ωPBE-D3(BJ)": 53.0, "ωB97M-V in C-PCM": 61.0}, "range_over_the_methods_kJ_per_mol": 13.6, "that_range_as_percent_of_ωB97M-V's_barrier": 29, "by_ωB97M-V_it_runs": "from the separate reactants to saddle 1", "its_parts_by_ωB97M-V_kJ_per_mol": {"energy_in_a_vacuum": -22.9, "the_continuum": 0.4, "zero_point_energy": 9.9, "thermal_enthalpy": -1.5, "minus_T_times_entropy": 61.4}, "the_same_rise_by_the_structures'_B3LYP-D4_kJ_per_mol": 57.2}, "rates": [{"celsius": 25, "barrier_by_ωB97M-V_kJ_per_mol": 47.4, "log10_of_the_rate_per_second_with_1_mol_per_L_of_etchant_with_its_parts_together": {"ωB97M-V": 4.5, "PBE0-D3(BJ)": 3.2, "r²SCAN-D4": 4.4, "LC-ωPBE-D3(BJ)": 3.5, "ωB97M-V in C-PCM": 2.1}}, {"celsius": 80, "barrier_by_ωB97M-V_kJ_per_mol": 58.6, "log10_of_the_rate_per_second_with_1_mol_per_L_of_etchant_with_its_parts_together": {"ωB97M-V": 4.2, "PBE0-D3(BJ)": 3.1, "r²SCAN-D4": 4.2, "LC-ωPBE-D3(BJ)": 3.5, "ωB97M-V in C-PCM": 2.2}}], "net_reaction": {"about": "That bond's reaction with the neutral reagent, between separate molecules in the continuum with no explicit water, each at 1 mol/L but for water, which is pure. Against eight measured equilibria, ωB97M-V's net reactions are 28 kJ/mol (109%) too favourable for the four in which HF replaces a borate's OH, and 6 (47%) off on average for the rest. Against the NBS tables (Wagman et al., J. Phys. Chem. Ref. Data 11, Suppl. 2, 1982), ωB97M-V in SMD hydrates a lone HF 14 kJ/mol (43%) too weakly, and a water 4 kJ/mol (16%) too strongly, which by itself makes the side with HF too high.", "smiles": "F + F[Si](F)(O[SiH3])O[SiH3] >> F[Si](F)(F)O[SiH3] + O[SiH3]", "free_energy_at_25_C_kJ_per_mol": {"ωB97M-V": -13.7, "PBE0-D3(BJ)": -11.6, "r²SCAN-D4": -17.3, "LC-ωPBE-D3(BJ)": -9.1, "CCSD(T)": -13.4, "ωB97M-V in C-PCM": -10.6}, "energy_without_thermal_terms_by_ωB97M-V_kJ_per_mol": -11.5}, "other_saddles_or_held_points": {"about": "These are the structures' own B3LYP-D4 energies, with no thermal terms, above the reactants' complex. None is on the paths above.", "list": [{"between": ["intermediate 2", "an adduct"], "is_a_saddle": true, "energy_kJ_per_mol": 27.3, "changing_bonds_ang": ["Si–O 2.37", "O–H 1.11", "O–H 1.34"]}, {"between": ["the products' complex", "an adduct"], "is_a_saddle": true, "energy_kJ_per_mol": 37.7, "changing_bonds_ang": ["Si–O 2.78", "O–H 1.29", "O–H 1.14"]}, {"between": ["the products' complex", "intermediate 1"], "is_a_saddle": true, "energy_kJ_per_mol": 44.3, "changing_bonds_ang": ["Si–O 2.15", "O–H 1.08", "O–H 1.40"]}]}, "starts_in_the_search": 9865, "series": ["Si–OSiH₃, with F or OSiH₃ on the centre, in which what changes is the number of OSiH₃ groups on the centre", "Si(OSiH₃)–OSiH₃, with OH or F on the centre, in which what changes is the number of F groups on the centre", "Si(OSiH₃)F₂–OSiH₃ with each etchant"], "structures_ang": {"the separate cluster": ["F 0.261 2.665 0.626", "Si -0.542 1.388 0.104", "F -1.991 1.951 -0.260", "O 0.155 0.840 -1.214", "Si 0.895 -0.224 -2.245", "O -0.681 0.331 1.283", "Si -0.407 -1.057 2.145", "H 0.279 -0.064 -3.579", "H 0.693 -1.600 -1.737", "H 2.336 0.105 -2.293", "H 0.588 -1.880 1.422", "H 0.105 -0.674 3.479", "H -1.691 -1.781 2.269"], "the reactants' complex": ["F 0.245 0.709 1.383", "Si -0.545 -0.639 1.706", "F -0.607 -0.643 3.307", "O 0.301 -1.913 1.262", "Si 0.561 -3.241 0.304", "O -2.042 -0.560 1.175", "Si -3.284 -0.813 0.110", "F 0.780 3.645 -0.513", "Cl -0.279 -0.482 -1.796", "O 2.801 2.260 0.145", "O -1.084 2.384 -1.228", "O 2.561 0.010 -0.792", "H 1.678 -2.972 -0.623", "H -0.675 -3.586 -0.429", "H 0.928 -4.349 1.217", "H -3.407 0.353 -0.789", "H -4.513 -0.941 0.928", "H -3.059 -2.058 -0.652", "H -0.077 3.059 -0.825", "H 1.640 -0.149 -1.144", "H 2.833 2.189 1.116", "H 1.990 2.816 -0.093", "H -1.766 2.353 -0.537", "H -0.827 1.431 -1.407", "H 2.685 1.250 -0.280", "H 3.161 -0.115 -1.545"], "saddle 1": ["F -0.965 -2.108 0.569", "Si 0.397 -1.721 -0.193", "F 0.402 -3.002 -1.217", "O 0.296 -0.502 -1.242", "Si 0.269 -0.081 -2.839", "O 1.781 -2.020 0.583", "Si 2.722 -1.416 1.807", "F 0.279 -0.093 1.258", "Cl -1.430 3.015 -1.234", "O -2.203 0.247 1.937", "O -3.045 0.693 -0.300", "O 0.844 2.090 0.400", "H 1.015 1.186 -2.991", "H 0.919 -1.142 -3.646", "H -1.134 0.085 -3.278", "H 2.018 -1.493 3.106", "H 3.921 -2.285 1.852", "H 3.140 -0.027 1.518", "H -1.227 0.106 1.793", "H 0.073 2.416 -0.191", "H -2.673 0.485 0.748", "H -2.290 1.041 2.490", "H -2.852 -0.081 -0.859", "H -2.502 1.467 -0.668", "H 0.610 1.116 0.764", "H 1.636 2.022 -0.165"], "intermediate 1": ["F -1.362 1.083 -0.497", "Si -0.244 0.424 -1.567", "F -1.007 1.172 -2.804", "O -0.686 -1.125 -1.087", "Si -0.270 -2.610 -1.744", "O 1.006 1.186 -0.742", "Si 2.622 1.351 -1.154", "F 0.863 -0.222 -2.697", "Cl 1.179 -1.279 2.774", "O -2.083 1.174 2.172", "O 0.505 1.458 1.817", "O -1.469 -1.263 1.413", "H 1.178 -2.870 -1.593", "H -0.669 -2.673 -3.167", "H -1.038 -3.602 -0.958", "H 3.305 0.040 -1.160", "H 2.750 2.016 -2.469", "H 3.200 2.209 -0.095", "H -0.495 1.481 1.971", "H -0.576 -1.366 1.897", "H -2.624 1.658 1.525", "H -2.484 1.335 3.043", "H 0.663 1.429 0.814", "H 0.817 0.556 2.181", "H -1.247 -1.196 0.423", "H -1.833 -0.364 1.704"], "saddle 2": ["F 1.501 0.743 1.116", "Si 0.012 1.451 1.067", "F 0.747 2.959 1.040", "O -0.812 1.713 -0.328", "Si -0.940 2.861 -1.513", "O -0.696 -0.208 1.107", "Si -1.956 -0.756 0.136", "F -0.647 1.757 2.520", "Cl 1.493 -3.777 0.733", "O 0.303 -1.777 2.643", "O 2.339 -1.234 -0.497", "O 1.098 -0.647 -2.613", "H 0.372 3.060 -2.172", "H -1.421 4.142 -0.946", "H -1.923 2.346 -2.493", "H -1.539 -0.877 -1.276", "H -2.266 -2.101 0.672", "H -3.136 0.124 0.264", "H 0.134 -0.681 -2.487", "H -0.222 -0.993 1.901", "H 0.690 -2.514 2.076", "H -0.362 -2.186 3.224", "H 2.029 -2.131 -0.110", "H 2.106 -0.536 0.161", "H 1.805 -1.014 -1.370", "H 1.289 0.275 -2.855"], "intermediate 2": ["F -1.309 0.315 -0.238", "Si -0.234 -0.841 0.149", "F -1.044 -1.215 1.551", "O -0.329 -2.334 -0.497", "Si -0.960 -3.831 -0.154", "O 0.689 -0.374 -1.408", "Si 1.042 -1.411 -2.721", "F 1.076 -0.341 0.971", "Cl 1.634 2.368 -1.642", "O -2.064 2.864 0.747", "O 0.433 3.381 0.909", "O 1.380 1.865 2.735", "H -0.343 -4.365 1.082", "H -0.631 -4.696 -1.307", "H -2.428 -3.730 0.011", "H 1.767 -0.532 -3.662", "H 1.906 -2.513 -2.261", "H -0.217 -1.894 -3.317", "H -2.514 2.911 1.606", "H 0.840 3.052 0.044", "H 1.020 0.600 -1.483", "H -2.077 1.921 0.499", "H -0.582 3.200 0.860", "H 0.812 2.793 1.668", "H 0.810 1.831 3.520", "H 1.324 0.976 2.339"], "saddle 3": ["F -1.947 1.331 0.388", "Si -1.469 0.243 1.459", "F -1.244 0.805 2.942", "O -0.617 -1.018 0.964", "Si 0.779 -1.900 1.176", "O 0.451 1.368 1.190", "Si 1.389 2.137 2.347", "F -2.921 -0.440 1.709", "Cl 1.414 1.467 -1.660", "O -1.558 0.956 -2.478", "O 1.160 -1.581 -2.333", "O -1.352 -1.534 -2.265", "H 0.979 -2.111 2.628", "H 1.934 -1.180 0.607", "H 0.573 -3.191 0.488", "H 1.761 1.151 3.385", "H 0.618 3.245 2.951", "H 2.596 2.655 1.665", "H -1.519 -0.494 -2.339", "H 0.770 1.395 0.239", "H -0.628 1.224 -2.268", "H -2.082 1.311 -1.740", "H 1.496 -1.756 -3.227", "H -1.650 -1.820 -1.383", "H 1.372 -0.631 -2.150", "H -0.306 -1.633 -2.296"], "the products' complex": ["F 1.005 -1.619 0.465", "Si -0.203 -1.461 1.475", "F -0.007 -2.615 2.551", "O -1.614 -1.563 0.797", "Si -3.024 -1.797 -0.045", "O -0.477 1.084 -0.467", "Si -1.679 2.084 0.099", "F 0.005 -0.105 2.271", "Cl -0.707 -0.844 -2.739", "O 2.348 -0.535 -2.277", "O 3.037 0.513 1.800", "O 2.088 1.262 -0.488", "H -4.070 -2.103 0.958", "H -2.850 -2.935 -0.968", "H -3.362 -0.556 -0.765", "H -2.529 1.382 1.088", "H -0.994 3.223 0.751", "H -2.521 2.555 -1.026", "H 2.284 0.542 -1.203", "H -0.635 0.457 -1.237", "H 2.763 -0.212 -3.093", "H 1.395 -0.689 -2.509", "H 2.385 0.678 2.501", "H 3.821 1.022 2.062", "H 2.471 0.964 0.409", "H 1.073 1.270 -0.409"]}, "run_times": ["search by a learned potential (OrbMol-v2) plus a model of solvation (26 atoms): 1,334 s on 32 vCPUs (Intel Xeon).", "convergence of saddles, with the descents to their ends, by B3LYP-D4 in C-PCM water, in PySCF, 6 runs (26 atoms): 278 to 857 s each on 8 vCPUs (AMD EPYC).", "relaxation of the lowest candidates by B3LYP-D4 in C-PCM water, in PySCF, 4 runs (26 atoms): 409 to 600 s each on 8 vCPUs (AMD EPYC).", "vibrations by B3LYP-D4 in C-PCM water, in PySCF, 7 runs (26 atoms): 390 to 680 s each on 32 vCPUs (AMD EPYC, Intel Xeon).", "search by a learned potential (OrbMol-v2) plus a model of solvation, 2 runs (13 atoms): 125 to 255 s each on 16 vCPUs (AMD EPYC, Intel Xeon).", "relaxation of the lowest candidates by B3LYP-D4 in C-PCM water, in PySCF, 5 runs (2 to 13 atoms): 12 to 272 s each on 4 vCPUs (AMD EPYC).", "vibrations by B3LYP-D4 in C-PCM water, in PySCF (13 atoms): 110 s on 16 vCPUs (Intel Xeon).", "vibrations by B3LYP-D4 in C-PCM water, in PySCF, 4 runs (2 to 13 atoms): 7 to 166 s each on 4 vCPUs (AMD EPYC).", "search by a learned potential (OrbMol-v2) plus a model of solvation, 3 runs (2 to 9 atoms): 11 to 175 s each on 4 vCPUs (AMD EPYC).", "def2-TZVPD single points in PySCF, in four functionals in SMD water, and in ωB97M-V also in C-PCM and a vacuum, 12 runs (2 to 26 atoms): 11 to 1,351 s each on 4 vCPUs (AMD EPYC, Intel Xeon)."]}